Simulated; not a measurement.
{"formula": "Sr2Zn3(PO4)2(TeO3)2", "space_group": "P2_1/c", "property": "Seebeck coefficient against doping and temperature", "of": {"carriers": "holes"}, "method": {"name": "Boltzmann equation at a constant relaxation time, on r²SCAN's bands with spin–orbit coupling", "program": "The DFT code and BoltzTraP2 26.3.1", "known_error": "In our only tests with gaps over 1 eV in r²SCAN, on three oxides and TiCoSb, whose gaps reach 2.2 eV, it fell short of all 14 measured coefficients, typically by a third. Our checks add no k-points between the lines that a note describes, so a value can occasionally be off by several times what they show, above all where many bands cross near an edge, as in a supercell."}, "notes": ["Each mass is that of one parabolic band with as many holes and the same conductivity or Seebeck coefficient.", "The values without an axis are for grains of all orientations side by side. In so low a symmetry the axes are the conductivity's principal ones, which are found anew at each doping and temperature.", "While one sign of carrier conducts, the coefficient depends on how the relaxation time changes with energy, and not on its length. The second set of values has scattering in proportion to the density of states, which in doped crystals missed measurements by more, nearly always falling short, and sometimes had the wrong sign.", "Doping only moves the Fermi level in the static crystal's bands, which is crude at 10²¹ per cm³. Phonon drag and polarons are left out, and whether the crystal can be so doped or so heated isn't calculated.", "The remaining notes are on the crystal's structure and ground state.", "The gap in r²SCAN is typically 20 to 30% too narrow, by our tests."], "caution": "Some of these results are doubtful; see the notes after them.", "structure": {"cell": {"a": 5.232, "b": 7.83, "c": 15.321, "beta": 90.85}, "sites": [["Sr", "4e", 0.4998, 0.0487, 0.7984], ["Zn", "2a", 0, 0, 0], ["Zn", "4e", 0.0111, 0.1128, 0.3827], ["P", "4e", 0.0476, 0.2389, 0.1932], ["Te", "4e", 0.4901, 0.2284, 0.5087], ["O", "4e", 0.1147, 0.1097, 0.1216], ["O", "4e", 0.1596, 0.0842, 0.67], ["O", "4e", 0.2035, 0.1844, 0.2767], ["O", "4e", 0.2381, 0.7426, 0.2888], ["O", "4e", 0.2482, 0.7357, 0.5735], ["O", "4e", 0.2921, 0.0486, 0.4595], ["O", "4e", 0.2937, 0.1031, 0.9467]], "relaxed_in": "r²SCAN", "starting_structure": "a measured one from the Crystallography Open Database"}, "values": {"net_doping_per_cm3": [1e+18, 1e+19, 1e+20, 1e+21], "seebeck_coefficient_microvolt_per_K": {"300 K": [766, 567, 368, 164], "600 K": [793, 594, 395, 192], "900 K": [815, 616, 418, 217]}, "seebeck_coefficient_with_scattering_by_density_of_states_microvolt_per_K": {"300 K": [788, 590, 391, 190], "600 K": [816, 617, 418, 216], "900 K": [841, 643, 444, 244]}, "seebeck_coefficient_by_axis_microvolt_per_K": {"best conducting": {"300 K": [760, 562, 363, 160], "600 K": [779, 580, 381, 176], "900 K": [801, 602, 403, 201]}, "second": {"300 K": [776, 578, 379, 172], "600 K": [803, 605, 406, 203], "900 K": [823, 624, 426, 225]}, "third": {"300 K": [753, 554, 356, 159], "600 K": [831, 632, 434, 239], "900 K": [852, 654, 455, 256]}}, "conductivity_over_relaxation_time_1e18_per_ohm_m_s": {"300 K": [0.0022, 0.022, 0.22, 2.0], "600 K": [0.0015, 0.015, 0.15, 1.4], "900 K": [0.0012, 0.012, 0.12, 1.1]}, "conductivity_over_relaxation_time_by_axis_1e18_per_ohm_m_s": {"best conducting": {"300 K": [0.0037, 0.037, 0.37, 3.4], "600 K": [0.0024, 0.024, 0.24, 2.2], "900 K": [0.0017, 0.017, 0.17, 1.5]}, "second": {"300 K": [0.0024, 0.024, 0.24, 2.3], "600 K": [0.0018, 0.018, 0.18, 1.7], "900 K": [0.0014, 0.014, 0.14, 1.3]}, "third": {"300 K": [0.00048, 0.0048, 0.048, 0.4], "600 K": [0.00038, 0.0038, 0.038, 0.36], "900 K": [0.00035, 0.0035, 0.035, 0.34]}}, "fermi_level_below_the_valence_band_top_eV": {"300 K": [-0.19, -0.13, -0.07, 0.0], "600 K": [-0.41, -0.29, -0.17, -0.04], "900 K": [-0.64, -0.47, -0.29, -0.1]}, "conductivity_mass_in_electron_masses": {"300 K": [13, 13, 13, 14], "600 K": [18, 18, 19, 20], "900 K": [24, 24, 24, 26]}, "seebeck_mass_in_electron_masses": {"300 K": [8.2, 8.2, 8.1, 7.0], "600 K": [5.1, 5.1, 5.0, 4.5], "900 K": [4.0, 4.0, 4.0, 3.7]}, "highest_power_factor_over_relaxation_time_1e10_W_per_m_K2_s": {"300 K": 5.6, "600 K": 5.2, "900 K": 5.0}, "doping_at_that_power_factor_per_cm3": {"300 K": 7e+20, "600 K": 9e+20, "900 K": 1e+21}, "seebeck_coefficient_at_that_power_factor_microvolt_per_K": {"300 K": 192, "600 K": 199, "900 K": 217}, "gap_of_these_bands_eV": 4.39}, "ground_state": {"method": "r²SCAN", "program": "dft", "energy_above_hull_meV_per_atom": 0, "magnetic_order": "none"}, "notes_on_the_results": {"notes": ["The holes are so heavy that they may hop rather than move in bands, which the calculation assumes.", "The bands have a gap of 4.39 eV, against a gap of 4.42 eV without spin–orbit coupling.", "The sums count the calculated bands' states within 1.2 eV of the band edges, with BoltzTraP2's limit on the Fermi function's argument (fd._FD_XMAX) set to 60. For the second set, our script finds the mean squared velocity at each energy in bins of 0.005 meV, on up to eight randomly shifted k-meshes.", "BoltzTraP2 interpolated the bands from 417 k-points that symmetry leaves distinct, and misses further points near the edges by about 2 meV. The crystal's lattice planes lie up to 15.3 Å apart, so each k-point near a band edge was put on a line of 16 across the zone, at right angles to those planes. As a check, the sums were repeated with lines of half as many, and with a Fourier series that is smoother from one line to the next, each time with other random shifts. That changes the given tables of Seebeck coefficients and conductivities by 5% or less, with a coefficient's size taken as at least 86 μV/K and at most 500.", "The highest power factor is sought among the dopings of 10¹⁷ to 10²¹ per cm³ that give the coefficient the carriers' own sign, and leave the Fermi level within 0.5 eV of the gap. At 900 K it is still rising at one of those limits."]}, "run_times": {"this_property": ["r²SCAN+SOC single point with band energies, 3 runs (46 atoms, 16 k-points): from 32 s (bands at 5 k-points) to 3.3 min (bands at 102 k-points) on 16 vCPUs (Intel Xeon), summing to 5.7 min.", "r²SCAN+SOC single point with band energies, 3 runs (46 atoms, 16 k-points, bands at 110 k-points): 4.9 to 6.3 min each on 16 vCPUs (Intel Xeon), summing to 17 min.", "BoltzTraP2, band interpolation and Boltzmann transport, 3 runs (46 atoms, 33 bands): from 43 s (213 irreducible k-points) to 64 s (417 irreducible k-points) on 4 vCPUs (Intel Xeon), summing to 2.6 min.", "Together these used 6.2 vCPU-hours."]}}